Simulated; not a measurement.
{"formula": "CuScSb2S5", "space_group": "Cmc2_1", "property": "point defect", "of": {"defect": "Sc on Cu's site"}, "method": {"name": "r²SCAN+rVV10 supercell at one k-point, searched from several starting structures in PBEsol, corrected for its size, and set against HSE06's band edges", "program": "VASP 6.6.1, with our DFT code for the band edges and the permittivity, and pydefect 0.10.1 for the correction"}, "notes": ["Charges from +2 to −4 were calculated, in a supercell of 54 atoms whose images lie 10.6 Å apart. There, at one mean-value k-point, away from Γ, VASP relaxed 29 defect structures with PBEsol, and then, with r²SCAN+rVV10, the best at each charge that the defect held. A relaxation stops, often at its first step in the second functional, once it is predicted to gain under 4 meV more in the first or 8 meV in the second, and that gain is counted. One that runs out of steps may have up to 50 meV left. The size correction (after Kumagai and Oba) uses a static permittivity of 13 to 40 by axis.", "Only the nearest neighbours are listed, so longer bonds may be left out.", "The remaining notes are on the crystal's structure and ground state.", "r²SCAN+rVV10 puts Cu's and Ag's filled d levels too high, so such a compound's gap is typically 0.6 to 1.1 eV too narrow, and can close."], "caution": "Some of these results are doubtful; see the notes after them.", "values": {"host_band_gap_eV": 1.58, "stable_charges": null, "transition_levels": [{"charges": "+2/+1", "above_valence_band_eV": null, "below_conduction_band_eV": null}, {"charges": "+1/0", "above_valence_band_eV": null, "below_conduction_band_eV": null}, {"charges": "0/-3", "above_valence_band_eV": 1.43, "below_conduction_band_eV": 0.15}], "formation_energy_with_fermi_level_at_valence_band_top_eV": {"+2": null, "+1": 1.48, "0": 2.77, "-1": 4.35, "-2": 5.64, "-3": 7.06, "-4": 8.65}, "formation_energy_with_fermi_level_in_mid_gap_eV": null, "growth_for_these_energies": {"favours_the_defect": "most", "chemical_potentials_from_elements_at_0_K_eV": {"Sc": -4.74, "Cu": -0.25}, "in_equilibrium_with": ["the phases into which the crystal would decompose, in its place", "elemental Sb", "solid Sb₂S₃ from the Materials Project", "solid Sc₂S₃ from the Materials Project", "solid Cu₉Sb₄S₁₂ (structure by analogy)"]}, "unpaired_electrons": {"+2": 0, "+1": 1, "0": 0, "-3": 1}}, "structure": {"cell": {"a": 3.777, "b": 17.925, "c": 11.718}, "sites": [["Cu", "4a", 0, 0.0737, 0], ["Sc", "4a", 0, 0.2997, 0.4495], ["Sb", "4a", 0, 0.3491, 0.7845], ["Sb", "4a", 0, 0.4123, 0.1866], ["S", "4a", 0, 0.0058, 0.163], ["S", "4a", 0, 0.1524, 0.4346], ["S", "4a", 0, 0.189, 0.0922], ["S", "4a", 0, 0.2115, 0.795], ["S", "4a", 0, 0.4412, 0.395]], "relaxed_in": "r²SCAN+rVV10", "starting_structure": "a calculated one from the Alexandria database"}, "ground_state": {"method": "r²SCAN+rVV10", "program": "our DFT code", "energy_above_hull_meV_per_atom": 16, "magnetic_order": "none"}, "notes_on_the_results": {"notes": ["Aligned by the mean electrostatic potential, HSE06's valence-band top lies 0.50 eV below r²SCAN+rVV10's, and its conduction-band bottom 0.12 eV above r²SCAN+rVV10's, whose gap is 0.97 eV with the supercell's settings. These values leave out spin–orbit coupling, which narrows the ground state's gap by 0.02 eV. Unless it is said below, a deep level stays put while those edges move, so its depth changes by that edge's shift.", "The level (0/−3) takes more than one electron at once (negative U), and there the charge −1 lies 0.15 eV higher and −2 lies 0.01 eV higher.", "At a charge of +2, it has 4 S at 2.41 to 2.52 Å, where Cu had 4 S at 2.27 to 2.33 Å, and lies 0.6 Å off the site. At a charge of +1, with one unpaired electron and 59% of the atoms' spin on one Sb, it has 4 S at 2.35 to 2.62 Å, where Cu had 4 S at 2.27 to 2.33 Å, and lies 0.7 Å off the site. At a charge of 0, it has 4 S at 2.36 to 2.70 Å, where Cu had 4 S at 2.27 to 2.33 Å, and lies 0.9 Å off the site, and one Sb atom has moved 1.1 Å away from the defect's site. At a charge of −3, with one unpaired electron and 69% of the atoms' spin on one Sb, one Sc and one S, it has 5 S at 2.42 to 2.86 Å, where Cu had 4 S at 2.27 to 2.33 Å, and lies 0.7 Å off the site.", "At a charge of −4 it or the atoms near it can rearrange, but the best such structure that was found misses being stable by 0.01 eV where it comes nearest: it has 4 S at 2.43 to 2.59 Å and 1 Sb at 2.94 Å, where Cu had 4 S at 2.27 to 2.33 Å, and lies 0.6 Å off the site, and 2 Sb atoms have moved 0.9 to 1.0 Å off their sites.", "These energies put the crystal 16 meV per atom above its competing phases of other formulas, which is within the functional's error, so it is taken as level with them, which narrows the chemical potentials' range or fixes them.", "The following capture's numbers are only for information, and aren't settled, since the energy of one of its two charges isn't. At a charge of +1 the defect can capture a hole from the valence-band top, which frees 1.27 eV. The atoms then move, by 5.6 amu^½ Å in mass-weighted distance, and give 0.51 eV to phonons, so the emission peaks at 0.76 eV. Of that relaxation, 0.06 eV is the correction for the cell's size, mostly for the ions' polarisation beyond it. The motion and its forces are only those within the cell. By the forces that set off that motion, the phonons' mean energy is 18 meV, and so the Huang–Rhys factor is 29. That makes the band 0.22 eV wide at half its height in the cold, and 0.39 eV at 300 K. The two states' parabolas cross 0.28 eV up, which is the classical barrier to capture without light. Any error in HSE06's gap passes into these energies.", "At a charge of +2 at least one starting structure didn't settle, or rearranged the whole cell, and is left out. Where Sc has a partly filled d or f shell, its levels are less sure, since r²SCAN misplaces such a shell. That near the conduction-band bottom, and at so high a charge, (0/−3) may not lie in the gap at all, given the error of the correction for the cell's size.", "A separate search, for the crystal's doping limits, found this defect lower, with a formation energy at the valence-band top of −0.04 eV at a charge of +2. So which charges are stable isn't settled, nor is any level or energy that this undercuts.", "These numbers aren't settled, and are only for information. The charges that came out stable are +2, +1, 0 and −3. With the Fermi level at the valence-band top, the formation energy came out at 0.21 eV at a charge of +2. Counted from the valence-band top, the runs put the level (+2/+1) at 1.27 eV and the level (+1/0) at 1.29 eV. In mid-gap the formation energy came out at 1.79 eV."], "on_the_method": {"known_error": "This sort of defect wasn't checked systematically, but donors' levels deeper than 0.1 eV were 0.4 eV from measured ones on average, and anion vacancies' 0.6 eV; formation energies were 0.5 eV off for Schottky and Frenkel pairs, nearly all in halides, and a like calculation of neutral oxygen vacancies was 0.8 eV off."}}, "run_times": {"this_property": ["Our DFT code, r²SCAN single point, 2 runs (18 atoms): 16 s (24 k-points) and 47 s (120 k-points) on 4 vCPUs (AMD EPYC).", "Our DFT code, r²SCAN single point with band energies, 2 runs (18 atoms, 81 k-points): 16 s (bands at 16 k-points) and 26 s (bands at 86 k-points) on 16 vCPUs (AMD EPYC).", "Our DFT code, HSE06 single point with band energies (18 atoms, 60 k-points, bands at 2 k-points): 2.4 min on 32 vCPUs (Intel Xeon).", "Our DFT code, r²SCAN single point with band energies (18 atoms, 81 k-points, bands at 4 k-points): 25 s on 4 vCPUs (Intel Xeon).", "Our DFT code, r²SCAN DFPT Γ-point phonons, permittivity and Born charges with their ground state (18 atoms, 81 k-points, further k-points of its own for the field's response): 2.3 min on 16 vCPUs (Intel Xeon).", "pydefect, finite-size charge corrections, 32 runs: 2 to 3 s each on 4 vCPUs (AMD EPYC), summing to 77 s.", "Its runs, timed or not, include those on the perfect crystal, and any on an element, but not those behind its hull of competing phases."]}}